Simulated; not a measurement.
{"formula": "GdYCr2O8", "space_group": "I-4m2", "property": "Bader charges", "method": {"name": "r²SCAN+U (U = 1 eV on Cr), with Bader's analysis of the density", "program": "our DFT code", "known_error": "In our tests on over 100 crystals, our DFT code's and VASP's mean charges of an element differed by 0.01 e in the median, and by about 0.3 e at most, in perchlorates, where our DFT code's match a calculation with all the electrons."}, "notes": ["A Bader charge is not an oxidation state: in a salt it's usually smaller, and in an alloy it also counts how the atoms share the space.", "Our own script averages the atoms' charges, and gives any maximum of the density on a bond between two like atoms of a non-metal or metalloid to those atoms.", "The remaining notes are on the crystal's structure and ground state.", "In our tests on oxides, the gap in r²SCAN with a U missed measured ones by 0.5 eV on average, and was about as often too wide as too narrow.", "r²SCAN+U can choose the wrong magnetic order, or give one to a crystal that really has none."], "values": {"mean_charges_e": {"Gd": 2.24, "Y": 2.31, "Cr": 2.12, "O": -1.1}, "mean_basin_volumes_Å3": {"Gd": 13.8, "Y": 12.0, "Cr": 7.6, "O": 14.9}}, "structure": {"cell": {"a": 7.154, "c": 6.272}, "sites": [["Gd", "2a", 0, 0, 0], ["Y", "2c", 0, 0.5, 0.25], ["Cr", "2b", 0, 0, 0.5], ["Cr", "2d", 0, 0.5, 0.75], ["O", "8i", 0.184, 0, 0.6712], ["O", "8i", 0.32, 0, 0.0754]], "relaxed_in": "r²SCAN+U (U = 1 eV on Cr)", "starting_structure": "a guess, made by putting other elements into another crystal's structure, and relaxing or resizing it with learned potentials"}, "ground_state": {"method": "r²SCAN+U", "program": "our DFT code", "energy_above_hull_meV_per_atom": 4, "magnetic_order": "ferromagnetic"}, "run_times": {"this_property": ["Our DFT code, r²SCAN+U single point with Bader charges (12 atoms, 256 k-points, spin-polarised): 2.2 min on 4 vCPUs (Intel Xeon)."]}}